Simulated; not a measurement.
{"material": "amorphous Ga₂Hf₂O₇ on GaN", "family": "amorphous insulators on GaN and silicon carbide", "design": {"channel": "GaN", "host": "Hf", "guest": "Ga", "share": 0.5, "nitrogen": 0}, "what": "one periodic stack of amorphous Ga₂Hf₂O₇ and GaN(0001), with two interfaces", "formula": "Ga140Hf20H18N120O79", "method": "Quenched from the melt with the learned potential PET-MAD, and partly relaxed in r²SCAN with the channel's inner planes held. The barriers use this stack's line-up, HSE06 edges for the channel, and dielectric-dependent PBE0 edges for the vibrating glass. The channel is two mirrored halves, whose backs are capped with hydrogen and face each other across a gap.", "check_against_measurements": {"summary": "Barriers for holes were compared with 18 photoemission values from three groups, mostly of simple oxides on GaN. A change of insulator within one group's values was 0.63 eV off, against 1.03 eV for predicting no change, but among the metal oxides alone it was hardly better than predicting no change. Barriers for electrons failed the same check (1.6 eV off, no better than no change), and oxynitrides, the interface's own dipole and the other properties are unchecked.", "properties": {"barrier for holes": {"bar": "missed, with an error in a change of 0.63 eV, where 0.5 was allowed and predicting no change gives 1.03", "least_change_taken_as_resolved": "0.65 eV"}}, "failed": {"barrier for electrons": "an error in a change of 1.63 eV, against a bar of 0.50 and 1.60 for predicting no change"}}, "known_limit": "Against 12 measured cases on GaN and SiC, ten of this method's conduction edges were within about 0.8 eV, as often high as low. MgO's was about 3 eV too low, and that of an oxide of Al and Ti 1.5 eV too high. So a change in the barrier for electrons between insulators was no better than predicting none.", "caveats": ["By our own rule, a cell is partly crystallised if its cations' strongest Bragg peak is over half a perfect crystal's. Glassy ones have 0.15 to 0.4 of it, and some lie between.", "The hybrid's gaps of these glasses can miss those of real films by about 2 eV either way. Silica's is 9.9 eV against a measured 8.9 (Afanas'ev and Stesmans, 2000), and MgO's barriers on GaN are 2.3 eV for holes and 0.1 for electrons, against a measured 1.2 and 2.8 (Supardan and colleagues, 2019)."], "against_photoemission": "This very pair wasn't compared. In the check's Ga₂O₃ on GaN, the insulator's conduction edge over the channel's valence edge is 0.38 eV below one group's measured value, and the barrier for holes is within 0.1 eV of one group's measured value. In the check's HfO₂ on GaN, the barrier for holes is 0.31 eV above the median of 2 series of measurements (whose values span 1.3 eV). This design may miss by another amount.", "quench_ps": 14.1, "partly_crystallised": false, "strongest_bragg_peak_of_the_cations": 0.322, "barriers_ev": {"electrons": 1.525, "holes": 0.919}, "r2scan_gap_at_one_k_point_ev": 2.253, "largest_force_left_ev_angstrom": 0.047, "structure_from_learned_potential": {"lattice_angstrom": [[9.567, 5.524, 0.0], [-9.567, 5.524, 0.0], [0.0, 0.0, 44.472]], "sites_fractional": [["Ga", 0.9998, 0.4998, 0.6314], ["Ga", 0.1681, 0.8316, 0.6286], ["Ga", 0.0042, 0.9946, 0.6317], ["Ga", 0.1748, 0.3448, 0.6356], ["Ga", 0.3374, 0.6686, 0.6301], ["Ga", 0.3416, 0.1628, 0.6331], ["Ga", 0.5028, 0.4956, 0.6292], ["Ga", 0.6692, 0.832, 0.6295], ["Ga", 0.506, 0.9989, 0.6303], ["Ga", 0.6725, 0.3291, 0.63], ["Ga", 0.8342, 0.6631, 0.6307], ["Ga", 0.8394, 0.162, 0.6305], ["N", 0.1679, 0.6633, 0.6162], ["N", 0.3383, 0.9987, 0.6161], ["N", 0.1733, 0.1708, 0.6208], ["N", 0.3381, 0.5018, 0.6165], ["N", 0.5035, 0.8327, 0.6157], ["N", 0.5041, 0.3283, 0.6164], ["N", 0.6688, 0.6647, 0.6163], ["N", 0.839, 0.9965, 0.616], ["N", 0.6726, 0.1633, 0.6159], ["N", 0.8349, 0.4979, 0.6159], ["N", 0.0001, 0.829, 0.6155], ["N", 0.0045, 0.3337, 0.6182], ["Ga", 0.1666, 0.6659, 0.5724], ["Ga", 0.3344, 0.0006, 0.5725], ["Ga", 0.168, 0.168, 0.5744], ["Ga", 0.3333, 0.4998, 0.5727], ["Ga", 0.5003, 0.8333, 0.5721], ["Ga", 0.5004, 0.332, 0.5725], ["Ga", 0.6672, 0.6665, 0.5724], ["Ga", 0.8342, 0.9995, 0.5724], ["Ga", 0.6674, 0.1661, 0.5723], ["Ga", 0.8338, 0.4999, 0.5724], ["Ga", 0.9994, 0.8328, 0.5722], ["Ga", 0.0012, 0.3336, 0.5734], ["N", 0.0, 0.5, 0.5581], ["N", 0.1667, 0.8333, 0.5581], ["N", 0.0, 0.0, 0.5581], ["N", 0.1667, 0.3333, 0.5581], ["N", 0.3333, 0.6667, 0.5581], ["N", 0.3333, 0.1667, 0.5581], ["N", 0.5, 0.5, 0.5581], ["N", 0.6667, 0.8333, 0.5581], ["N", 0.5, 0.0, 0.5581], ["N", 0.6667, 0.3333, 0.5581], ["N", 0.8333, 0.6667, 0.5581], ["N", 0.8333, 0.1667, 0.5581], ["Ga", 0.0, 0.5, 0.5141], ["Ga", 0.1667, 0.8333, 0.5141], ["Ga", 0.0, 0.0, 0.5141], ["Ga", 0.1667, 0.3333, 0.5141], ["Ga", 0.3333, 0.6667, 0.5141], ["Ga", 0.3333, 0.1667, 0.5141], ["Ga", 0.5, 0.5, 0.5141], ["Ga", 0.6667, 0.8333, 0.5141], ["Ga", 0.5, 0.0, 0.5141], ["Ga", 0.6667, 0.3333, 0.5141], ["Ga", 0.8333, 0.6667, 0.5141], ["Ga", 0.8333, 0.1667, 0.5141], ["N", 0.1667, 0.6667, 0.4997], ["N", 0.3333, 1.0, 0.4997], ["N", 0.1667, 0.1667, 0.4997], ["N", 0.3333, 0.5, 0.4997], ["N", 0.5, 0.8333, 0.4997], ["N", 0.5, 0.3333, 0.4997], ["N", 0.6667, 0.6667, 0.4997], ["N", 0.8333, 1.0, 0.4997], ["N", 0.6667, 0.1667, 0.4997], ["N", 0.8333, 0.5, 0.4997], ["N", 0.0, 0.8333, 0.4997], ["N", 1.0, 0.3333, 0.4997], ["Ga", 0.1667, 0.6667, 0.4557], ["Ga", 0.3333, 1.0, 0.4557], ["Ga", 0.1667, 0.1667, 0.4557], ["Ga", 0.3333, 0.5, 0.4557], ["Ga", 0.5, 0.8333, 0.4557], ["Ga", 0.5, 0.3333, 0.4557], ["Ga", 0.6667, 0.6667, 0.4557], ["Ga", 0.8333, 1.0, 0.4557], ["Ga", 0.6667, 0.1667, 0.4557], ["Ga", 0.8333, 0.5, 0.4557], ["Ga", 0.0, 0.8333, 0.4557], ["Ga", 1.0, 0.3333, 0.4557], ["N", 0.0, 0.5, 0.4413], ["N", 0.1667, 0.8333, 0.4413], ["N", 0.0, 0.0, 0.4413], ["N", 0.1667, 0.3333, 0.4413], ["N", 0.3333, 0.6667, 0.4413], ["N", 0.3333, 0.1667, 0.4413], ["N", 0.5, 0.5, 0.4413], ["N", 0.6667, 0.8333, 0.4413], ["N", 0.5, 0.0, 0.4413], ["N", 0.6667, 0.3333, 0.4413], ["N", 0.8333, 0.6667, 0.4413], ["N", 0.8333, 0.1667, 0.4413], ["Ga", 0.0, 0.5, 0.3973], ["Ga", 0.1667, 0.8333, 0.3973], ["Ga", 0.0, 0.0, 0.3973], ["Ga", 0.1667, 0.3333, 0.3973], ["Ga", 0.3333, 0.6667, 0.3973], ["Ga", 0.3333, 0.1667, 0.3973], ["Ga", 0.5, 0.5, 0.3973], ["Ga", 0.6667, 0.8333, 0.3973], ["Ga", 0.5, 0.0, 0.3973], ["Ga", 0.6667, 0.3333, 0.3973], ["Ga", 0.8333, 0.6667, 0.3973], ["Ga", 0.8333, 0.1667, 0.3973], ["N", 0.1667, 0.6667, 0.3829], ["N", 0.3333, 1.0, 0.3829], ["N", 0.1667, 0.1667, 0.3829], ["N", 0.3333, 0.5, 0.3829], ["N", 0.5, 0.8333, 0.3829], ["N", 0.5, 0.3333, 0.3829], ["N", 0.6667, 0.6667, 0.3829], ["N", 0.8333, 1.0, 0.3829], ["N", 0.6667, 0.1667, 0.3829], ["N", 0.8333, 0.5, 0.3829], ["N", 0.0, 0.8333, 0.3829], ["N", 1.0, 0.3333, 0.3829], ["H", 0.3333, 1.0, 0.36], ["H", 0.1667, 0.1667, 0.36], ["H", 0.3333, 0.5, 0.36], ["H", 0.5, 0.8333, 0.36], ["H", 0.6667, 0.6667, 0.36], ["H", 0.6667, 0.1667, 0.36], ["H", 0.8333, 0.5, 0.36], ["H", 0.0, 0.8333, 0.36], ["H", 1.0, 0.3333, 0.36], ["Ga", 0.9897, 0.4967, 0.0017], ["Ga", 0.1575, 0.8315, 0.0014], ["Ga", 0.9929, 0.9966, 0.9995], ["Ga", 0.1533, 0.3252, 0.0026], ["Ga", 0.3231, 0.6613, 0.0009], ["Ga", 0.3304, 0.1669, 0.0002], ["Ga", 0.4986, 0.4977, 0.998], ["Ga", 0.6589, 0.8332, 0.0005], ["Ga", 0.4922, 0.9932, 0.0001], ["Ga", 0.662, 0.3309, 0.0017], ["Ga", 0.825, 0.6659, 0.9994], ["Ga", 0.8284, 0.1669, 0.9991], ["N", 0.1583, 0.6642, 0.0147], ["N", 0.3282, 0.9995, 0.0144], ["N", 0.1619, 0.1618, 0.0145], ["N", 0.3281, 0.4939, 0.013], ["N", 0.491, 0.827, 0.015], ["N", 0.4953, 0.3322, 0.0144], ["N", 0.6591, 0.6663, 0.0141], ["N", 0.8276, 0.9998, 0.0137], ["N", 0.659, 0.1611, 0.0143], ["N", 0.8262, 0.501, 0.0148], ["N", 0.9907, 0.8308, 0.0151], ["N", 0.9899, 0.3311, 0.0163], ["Ga", 0.1657, 0.6665, 0.0587], ["Ga", 0.3331, 0.0003, 0.0583], ["Ga", 0.1662, 0.1653, 0.0585], ["Ga", 0.3337, 0.4994, 0.0578], ["Ga", 0.4992, 0.8327, 0.0586], ["Ga", 0.4993, 0.3335, 0.0584], ["Ga", 0.6658, 0.6665, 0.058], ["Ga", 0.833, 0.0004, 0.058], ["Ga", 0.666, 0.1656, 0.0582], ["Ga", 0.8327, 0.5008, 0.0586], ["Ga", 0.9984, 0.833, 0.0585], ["Ga", 0.9981, 0.3327, 0.0593], ["N", 0.0, 0.5, 0.0728], ["N", 0.1667, 0.8333, 0.0728], ["N", 0.0, 0.0, 0.0728], ["N", 0.1667, 0.3333, 0.0728], ["N", 0.3333, 0.6667, 0.0728], ["N", 0.3333, 0.1667, 0.0728], ["N", 0.5, 0.5, 0.0728], ["N", 0.6667, 0.8333, 0.0728], ["N", 0.5, 0.0, 0.0728], ["N", 0.6667, 0.3333, 0.0728], ["N", 0.8333, 0.6667, 0.0728], ["N", 0.8333, 0.1667, 0.0728], ["Ga", 0.0, 0.5, 0.1168], ["Ga", 0.1667, 0.8333, 0.1168], ["Ga", 0.0, 0.0, 0.1168], ["Ga", 0.1667, 0.3333, 0.1168], ["Ga", 0.3333, 0.6667, 0.1168], ["Ga", 0.3333, 0.1667, 0.1168], ["Ga", 0.5, 0.5, 0.1168], ["Ga", 0.6667, 0.8333, 0.1168], ["Ga", 0.5, 0.0, 0.1168], ["Ga", 0.6667, 0.3333, 0.1168], ["Ga", 0.8333, 0.6667, 0.1168], ["Ga", 0.8333, 0.1667, 0.1168], ["N", 0.1667, 0.6667, 0.1312], ["N", 0.3333, 1.0, 0.1312], ["N", 0.1667, 0.1667, 0.1312], ["N", 0.3333, 0.5, 0.1312], ["N", 0.5, 0.8333, 0.1312], ["N", 0.5, 0.3333, 0.1312], ["N", 0.6667, 0.6667, 0.1312], ["N", 0.8333, 1.0, 0.1312], ["N", 0.6667, 0.1667, 0.1312], ["N", 0.8333, 0.5, 0.1312], ["N", 0.0, 0.8333, 0.1312], ["N", 1.0, 0.3333, 0.1312], ["Ga", 0.1667, 0.6667, 0.1752], ["Ga", 0.3333, 1.0, 0.1752], ["Ga", 0.1667, 0.1667, 0.1752], ["Ga", 0.3333, 0.5, 0.1752], ["Ga", 0.5, 0.8333, 0.1752], ["Ga", 0.5, 0.3333, 0.1752], ["Ga", 0.6667, 0.6667, 0.1752], ["Ga", 0.8333, 1.0, 0.1752], ["Ga", 0.6667, 0.1667, 0.1752], ["Ga", 0.8333, 0.5, 0.1752], ["Ga", 0.0, 0.8333, 0.1752], ["Ga", 1.0, 0.3333, 0.1752], ["N", 0.0, 0.5, 0.1896], ["N", 0.1667, 0.8333, 0.1896], ["N", 0.0, 0.0, 0.1896], ["N", 0.1667, 0.3333, 0.1896], ["N", 0.3333, 0.6667, 0.1896], ["N", 0.3333, 0.1667, 0.1896], ["N", 0.5, 0.5, 0.1896], ["N", 0.6667, 0.8333, 0.1896], ["N", 0.5, 0.0, 0.1896], ["N", 0.6667, 0.3333, 0.1896], ["N", 0.8333, 0.6667, 0.1896], ["N", 0.8333, 0.1667, 0.1896], ["Ga", 0.0, 0.5, 0.2336], ["Ga", 0.1667, 0.8333, 0.2336], ["Ga", 0.0, 0.0, 0.2336], ["Ga", 0.1667, 0.3333, 0.2336], ["Ga", 0.3333, 0.6667, 0.2336], ["Ga", 0.3333, 0.1667, 0.2336], ["Ga", 0.5, 0.5, 0.2336], ["Ga", 0.6667, 0.8333, 0.2336], ["Ga", 0.5, 0.0, 0.2336], ["Ga", 0.6667, 0.3333, 0.2336], ["Ga", 0.8333, 0.6667, 0.2336], ["Ga", 0.8333, 0.1667, 0.2336], ["N", 0.1667, 0.6667, 0.248], ["N", 0.3333, 1.0, 0.248], ["N", 0.1667, 0.1667, 0.248], ["N", 0.3333, 0.5, 0.248], ["N", 0.5, 0.8333, 0.248], ["N", 0.5, 0.3333, 0.248], ["N", 0.6667, 0.6667, 0.248], ["N", 0.8333, 1.0, 0.248], ["N", 0.6667, 0.1667, 0.248], ["N", 0.8333, 0.5, 0.248], ["N", 0.0, 0.8333, 0.248], ["N", 1.0, 0.3333, 0.248], ["H", 0.3333, 1.0, 0.2709], ["H", 0.1667, 0.1667, 0.2709], ["H", 0.3333, 0.5, 0.2709], ["H", 0.5, 0.8333, 0.2709], ["H", 0.6667, 0.6667, 0.2709], ["H", 0.6667, 0.1667, 0.2709], ["H", 0.8333, 0.5, 0.2709], ["H", 0.0, 0.8333, 0.2709], ["H", 1.0, 0.3333, 0.2709], ["O", 0.848, 0.3361, 0.7216], ["Ga", 0.6586, 0.6173, 0.6972], ["Hf", 0.8104, 0.0914, 0.8141], ["O", 0.9779, 0.9531, 0.6724], ["O", 0.7224, 0.6685, 0.7719], ["O", 0.5001, 0.626, 0.7132], ["O", 0.7089, 0.9994, 0.7214], ["O", 0.2855, 0.4004, 0.9328], ["O", 0.5441, 0.133, 0.8485], ["O", 0.7048, 0.3174, 0.671], ["O", 0.214, 0.5367, 0.728], ["Hf", 0.0757, 0.9587, 0.8035], ["O", 0.7051, 0.3241, 0.9054], ["Hf", 0.8228, 0.8852, 0.7543], ["O", 0.505, 0.4761, 0.6702], ["O", 0.82, 0.26, 0.8373], ["O", 0.9867, 0.1276, 0.9074], ["O", 0.9089, 0.6231, 0.7252], ["O", 0.0049, 0.5482, 0.8568], ["Hf", 0.5423, 0.3365, 0.9287], ["Ga", 0.8425, 0.9801, 0.6921], ["O", 0.6282, 0.8382, 0.7675], ["O", 0.1544, 0.1678, 0.8223], ["O", 0.9979, 0.5265, 0.6732], ["Ga", 0.6035, 0.539, 0.8522], ["Hf", 0.2622, 0.3893, 0.8104], ["O", 0.1798, 0.7547, 0.7166], ["Hf", 0.1815, 0.6989, 0.8806], ["O", 0.6089, 0.975, 0.811], ["Hf", 0.4188, 0.9579, 0.8217], ["O", 0.3405, 0.1806, 0.957], ["O", 0.4124, 0.3521, 0.797], ["O", 0.1009, 0.3309, 0.8529], ["Hf", 0.3458, 0.9545, 0.6997], ["O", 0.8469, 0.0194, 0.8543], ["O", 0.3889, 0.1563, 0.6739], ["Ga", 0.4748, 0.3213, 0.6948], ["Hf", 0.7993, 0.0136, 0.927], ["O", 0.8031, 0.1602, 0.9572], ["O", 0.814, 0.4215, 0.7864], ["O", 0.4984, 0.6736, 0.9137], ["O", 0.3172, 0.3035, 0.7181], ["O", 0.3706, 0.8597, 0.7784], ["O", 0.6401, 0.447, 0.714], ["Ga", 0.2474, 0.7043, 0.7526], ["O", 0.1942, 0.9926, 0.7159], ["O", 0.6945, 0.4469, 0.8363], ["O", 0.0876, 0.2853, 0.9633], ["O", 0.673, 0.3323, 0.9604], ["Hf", 0.8866, 0.6296, 0.7711], ["O", 0.1405, 0.8501, 0.9608], ["Ga", 0.1647, 0.1309, 0.7311], ["O", 0.7854, 0.1625, 0.7732], ["Hf", 0.7, 0.1615, 0.6988], ["Hf", 0.363, 0.4773, 0.8915], ["O", 0.6639, 0.8289, 0.6716], ["O", 0.2052, 0.1062, 0.7694], ["O", 0.5264, 0.1041, 0.7261], ["Hf", 0.9477, 0.3744, 0.7638], ["O", 0.9882, 0.0024, 0.9577], ["O", 0.2254, 0.5552, 0.8967], ["Ga", 0.8226, 0.4757, 0.697], ["Hf", 0.5724, 0.9885, 0.7597], ["Hf", 0.9777, 0.8255, 0.93], ["O", 0.6395, 0.8355, 0.9579], ["O", 0.8359, 0.1312, 0.6719], ["O", 0.0805, 0.3398, 0.7866], ["O", 0.1958, 0.4183, 0.6746], ["O", 0.2767, 0.0154, 0.8143], ["O", 0.8205, 0.6892, 0.9581], ["O", 0.4307, 0.8422, 0.7255], ["O", 0.8054, 0.794, 0.7135], ["O", 0.5473, 0.4681, 0.8961], ["O", 0.3378, 0.8345, 0.9104], ["O", 0.8244, 0.6417, 0.6726], ["Ga", 0.447, 0.7883, 0.9364], ["O", 0.8016, 0.8328, 0.9138], ["Ga", 0.6492, 0.6803, 0.9367], ["O", 0.3395, 0.7047, 0.6716], ["O", 0.0477, 0.7282, 0.9044], ["Ga", 0.5696, 0.6752, 0.7909], ["Ga", 0.8202, 0.3256, 0.9373], ["O", 0.6631, 0.034, 0.9035], ["Hf", 0.1373, 0.4626, 0.9379], ["O", 0.6502, 0.7107, 0.8303], ["Ga", 0.8798, 0.6002, 0.8436], ["Ga", 0.3751, 0.1801, 0.7889], ["Hf", 0.077, 0.1348, 0.8634], ["Ga", 0.6006, 0.1454, 0.887], ["O", 0.9771, 0.4712, 0.9603], ["O", 0.5333, 0.1573, 0.7901], ["O", 0.1688, 0.8518, 0.6692], ["Hf", 0.0144, 0.8121, 0.7023], ["O", 0.9653, 0.3637, 0.9081], ["O", 0.2959, 0.6431, 0.9592], ["O", 0.4517, 0.9473, 0.9599], ["O", 0.4525, 0.1414, 0.9097], ["O", 0.9614, 0.7255, 0.8122], ["Hf", 0.3104, 0.9755, 0.9333], ["Ga", 0.9641, 0.3668, 0.8653], ["Ga", 0.8187, 0.8357, 0.8512], ["O", 0.7934, 0.6691, 0.8687], ["O", 0.0659, 0.5923, 0.769], ["Ga", 0.32, 0.4683, 0.7072], ["O", 0.0175, 0.9312, 0.8496], ["O", 0.3024, 0.8016, 0.8476], ["Hf", 0.162, 0.1824, 0.9331], ["O", 0.5203, 0.9992, 0.6723], ["O", 0.5466, 0.5018, 0.9572], ["O", 0.1545, 0.0034, 0.9148], ["O", 0.2497, 0.2502, 0.8898], ["O", 0.9908, 0.8452, 0.7608], ["Ga", 0.5084, 0.7861, 0.6956], ["O", 0.9737, 0.0611, 0.7282], ["Ga", 0.6777, 0.2891, 0.8165], ["O", 0.3808, 0.5778, 0.7909], ["O", 0.4077, 0.4792, 0.848], ["O", 0.8983, 0.9801, 0.7957], ["Ga", 0.1662, 0.5951, 0.6922]]}, "structure_after_r2scan": {"lattice_angstrom": [[9.567, 5.524, 0.0], [-9.567, 5.524, 0.0], [0.0, 0.0, 44.472]], "sites_fractional": [["Ga", 0.0018, 0.5018, 0.6316], ["Ga", 0.1697, 0.8337, 0.6289], ["Ga", 0.0053, 0.9964, 0.6317], ["Ga", 0.1762, 0.3456, 0.6353], ["Ga", 0.3382, 0.6698, 0.6303], ["Ga", 0.3437, 0.1653, 0.633], ["Ga", 0.5043, 0.4977, 0.6291], ["Ga", 0.6706, 0.8339, 0.6295], ["Ga", 0.5071, 0.0005, 0.6304], ["Ga", 0.6741, 0.3316, 0.63], ["Ga", 0.8358, 0.6652, 0.6308], ["Ga", 0.8407, 0.1642, 0.6304], ["N", 0.1696, 0.6655, 0.6163], ["N", 0.3398, 0.0006, 0.6162], ["N", 0.1747, 0.1719, 0.6205], ["N", 0.3398, 0.5038, 0.6164], ["N", 0.5046, 0.8342, 0.6158], ["N", 0.506, 0.3305, 0.6162], ["N", 0.6706, 0.6669, 0.6162], ["N", 0.8402, 0.9985, 0.616], ["N", 0.6737, 0.1652, 0.616], ["N", 0.837, 0.5002, 0.616], ["N", 0.0017, 0.8309, 0.6156], ["N", 0.006, 0.3357, 0.6181], ["Ga", 0.1667, 0.6662, 0.5726], ["Ga", 0.3346, 0.0008, 0.5726], ["Ga", 0.1682, 0.1683, 0.5744], ["Ga", 0.3335, 0.5002, 0.5728], ["Ga", 0.5003, 0.8335, 0.5723], ["Ga", 0.5006, 0.3323, 0.5726], ["Ga", 0.6674, 0.6668, 0.5725], ["Ga", 0.8344, 0.9999, 0.5724], ["Ga", 0.6675, 0.1663, 0.5724], ["Ga", 0.834, 0.5003, 0.5725], ["Ga", 0.9996, 0.8329, 0.5723], ["Ga", 0.0014, 0.334, 0.5735], ["N", 0.0, 0.5, 0.5581], ["N", 0.1667, 0.8333, 0.5581], ["N", 0.0, 0.0, 0.5581], ["N", 0.1667, 0.3333, 0.5581], ["N", 0.3333, 0.6667, 0.5581], ["N", 0.3333, 0.1667, 0.5581], ["N", 0.5, 0.5, 0.5581], ["N", 0.6667, 0.8333, 0.5581], ["N", 0.5, 0.0, 0.5581], ["N", 0.6667, 0.3333, 0.5581], ["N", 0.8333, 0.6667, 0.5581], ["N", 0.8333, 0.1667, 0.5581], ["Ga", 0.0, 0.5, 0.5141], ["Ga", 0.1667, 0.8333, 0.5141], ["Ga", 0.0, 0.0, 0.5141], ["Ga", 0.1667, 0.3333, 0.5141], ["Ga", 0.3333, 0.6667, 0.5141], ["Ga", 0.3333, 0.1667, 0.5141], ["Ga", 0.5, 0.5, 0.5141], ["Ga", 0.6667, 0.8333, 0.5141], ["Ga", 0.5, 0.0, 0.5141], ["Ga", 0.6667, 0.3333, 0.5141], ["Ga", 0.8333, 0.6667, 0.5141], ["Ga", 0.8333, 0.1667, 0.5141], ["N", 0.1667, 0.6667, 0.4997], ["N", 0.3333, 1.0, 0.4997], ["N", 0.1667, 0.1667, 0.4997], ["N", 0.3333, 0.5, 0.4997], ["N", 0.5, 0.8333, 0.4997], ["N", 0.5, 0.3333, 0.4997], ["N", 0.6667, 0.6667, 0.4997], ["N", 0.8333, 1.0, 0.4997], ["N", 0.6667, 0.1667, 0.4997], ["N", 0.8333, 0.5, 0.4997], ["N", 0.0, 0.8333, 0.4997], ["N", 1.0, 0.3333, 0.4997], ["Ga", 0.1667, 0.6667, 0.4557], ["Ga", 0.3333, 1.0, 0.4557], ["Ga", 0.1667, 0.1667, 0.4557], ["Ga", 0.3333, 0.5, 0.4557], ["Ga", 0.5, 0.8333, 0.4557], ["Ga", 0.5, 0.3333, 0.4557], ["Ga", 0.6667, 0.6667, 0.4557], ["Ga", 0.8333, 1.0, 0.4557], ["Ga", 0.6667, 0.1667, 0.4557], ["Ga", 0.8333, 0.5, 0.4557], ["Ga", 0.0, 0.8333, 0.4557], ["Ga", 1.0, 0.3333, 0.4557], ["N", 0.0, 0.5, 0.4413], ["N", 0.1667, 0.8333, 0.4413], ["N", 0.0, 0.0, 0.4413], ["N", 0.1667, 0.3333, 0.4413], ["N", 0.3333, 0.6667, 0.4413], ["N", 0.3333, 0.1667, 0.4413], ["N", 0.5, 0.5, 0.4413], ["N", 0.6667, 0.8333, 0.4413], ["N", 0.5, 0.0, 0.4413], ["N", 0.6667, 0.3333, 0.4413], ["N", 0.8333, 0.6667, 0.4413], ["N", 0.8333, 0.1667, 0.4413], ["Ga", 0.0, 0.5, 0.3973], ["Ga", 0.1667, 0.8333, 0.3973], ["Ga", 0.0, 0.0, 0.3973], ["Ga", 0.1667, 0.3333, 0.3973], ["Ga", 0.3333, 0.6667, 0.3973], ["Ga", 0.3333, 0.1667, 0.3973], ["Ga", 0.5, 0.5, 0.3973], ["Ga", 0.6667, 0.8333, 0.3973], ["Ga", 0.5, 0.0, 0.3973], ["Ga", 0.6667, 0.3333, 0.3973], ["Ga", 0.8333, 0.6667, 0.3973], ["Ga", 0.8333, 0.1667, 0.3973], ["N", 0.1667, 0.6667, 0.3829], ["N", 0.3333, 1.0, 0.3829], ["N", 0.1667, 0.1667, 0.3829], ["N", 0.3333, 0.5, 0.3829], ["N", 0.5, 0.8333, 0.3829], ["N", 0.5, 0.3333, 0.3829], ["N", 0.6667, 0.6667, 0.3829], ["N", 0.8333, 1.0, 0.3829], ["N", 0.6667, 0.1667, 0.3829], ["N", 0.8333, 0.5, 0.3829], ["N", 0.0, 0.8333, 0.3829], ["N", 1.0, 0.3333, 0.3829], ["H", 0.3333, 1.0, 0.36], ["H", 0.1667, 0.1667, 0.36], ["H", 0.3333, 0.5, 0.36], ["H", 0.5, 0.8333, 0.36], ["H", 0.6667, 0.6667, 0.36], ["H", 0.6667, 0.1667, 0.36], ["H", 0.8333, 0.5, 0.36], ["H", 0.0, 0.8333, 0.36], ["H", 1.0, 0.3333, 0.36], ["Ga", 0.9923, 0.4997, 0.0015], ["Ga", 0.1596, 0.8346, 0.0008], ["Ga", 0.9951, 0.9996, 0.9991], ["Ga", 0.1558, 0.3287, 0.0025], ["Ga", 0.3258, 0.6647, 0.0007], ["Ga", 0.3333, 0.1699, 0.0], ["Ga", 0.5014, 0.5011, 0.9978], ["Ga", 0.661, 0.8362, 0.9999], ["Ga", 0.4943, 0.9965, 0.0], ["Ga", 0.6644, 0.3339, 0.0014], ["Ga", 0.827, 0.6688, 0.9986], ["Ga", 0.8305, 0.1699, 0.9988], ["N", 0.1608, 0.6675, 0.0146], ["N", 0.3299, 0.0019, 0.0143], ["N", 0.1641, 0.1645, 0.0143], ["N", 0.3307, 0.4973, 0.013], ["N", 0.4936, 0.8302, 0.0148], ["N", 0.4979, 0.3354, 0.0143], ["N", 0.6619, 0.6697, 0.0138], ["N", 0.8294, 0.0024, 0.0134], ["N", 0.6615, 0.1642, 0.0141], ["N", 0.8284, 0.5042, 0.0146], ["N", 0.9926, 0.8334, 0.0147], ["N", 0.9917, 0.3336, 0.0162], ["Ga", 0.1659, 0.6669, 0.0585], ["Ga", 0.3332, 0.0005, 0.0582], ["Ga", 0.1664, 0.1656, 0.0583], ["Ga", 0.334, 0.4998, 0.0578], ["Ga", 0.4995, 0.8331, 0.0585], ["Ga", 0.4996, 0.3339, 0.0582], ["Ga", 0.6662, 0.667, 0.0578], ["Ga", 0.833, 0.0006, 0.0578], ["Ga", 0.6663, 0.166, 0.0581], ["Ga", 0.8329, 0.5013, 0.0584], ["Ga", 0.9985, 0.8332, 0.0582], ["Ga", 0.9982, 0.3329, 0.0592], ["N", 0.0, 0.5, 0.0728], ["N", 0.1667, 0.8333, 0.0728], ["N", 0.0, 0.0, 0.0728], ["N", 0.1667, 0.3333, 0.0728], ["N", 0.3333, 0.6667, 0.0728], ["N", 0.3333, 0.1667, 0.0728], ["N", 0.5, 0.5, 0.0728], ["N", 0.6667, 0.8333, 0.0728], ["N", 0.5, 0.0, 0.0728], ["N", 0.6667, 0.3333, 0.0728], ["N", 0.8333, 0.6667, 0.0728], ["N", 0.8333, 0.1667, 0.0728], ["Ga", 0.0, 0.5, 0.1168], ["Ga", 0.1667, 0.8333, 0.1168], ["Ga", 0.0, 0.0, 0.1168], ["Ga", 0.1667, 0.3333, 0.1168], ["Ga", 0.3333, 0.6667, 0.1168], ["Ga", 0.3333, 0.1667, 0.1168], ["Ga", 0.5, 0.5, 0.1168], ["Ga", 0.6667, 0.8333, 0.1168], ["Ga", 0.5, 0.0, 0.1168], ["Ga", 0.6667, 0.3333, 0.1168], ["Ga", 0.8333, 0.6667, 0.1168], ["Ga", 0.8333, 0.1667, 0.1168], ["N", 0.1667, 0.6667, 0.1312], ["N", 0.3333, 1.0, 0.1312], ["N", 0.1667, 0.1667, 0.1312], ["N", 0.3333, 0.5, 0.1312], ["N", 0.5, 0.8333, 0.1312], ["N", 0.5, 0.3333, 0.1312], ["N", 0.6667, 0.6667, 0.1312], ["N", 0.8333, 1.0, 0.1312], ["N", 0.6667, 0.1667, 0.1312], ["N", 0.8333, 0.5, 0.1312], ["N", 0.0, 0.8333, 0.1312], ["N", 1.0, 0.3333, 0.1312], ["Ga", 0.1667, 0.6667, 0.1752], ["Ga", 0.3333, 1.0, 0.1752], ["Ga", 0.1667, 0.1667, 0.1752], ["Ga", 0.3333, 0.5, 0.1752], ["Ga", 0.5, 0.8333, 0.1752], ["Ga", 0.5, 0.3333, 0.1752], ["Ga", 0.6667, 0.6667, 0.1752], ["Ga", 0.8333, 1.0, 0.1752], ["Ga", 0.6667, 0.1667, 0.1752], ["Ga", 0.8333, 0.5, 0.1752], ["Ga", 0.0, 0.8333, 0.1752], ["Ga", 1.0, 0.3333, 0.1752], ["N", 0.0, 0.5, 0.1896], ["N", 0.1667, 0.8333, 0.1896], ["N", 0.0, 0.0, 0.1896], ["N", 0.1667, 0.3333, 0.1896], ["N", 0.3333, 0.6667, 0.1896], ["N", 0.3333, 0.1667, 0.1896], ["N", 0.5, 0.5, 0.1896], ["N", 0.6667, 0.8333, 0.1896], ["N", 0.5, 0.0, 0.1896], ["N", 0.6667, 0.3333, 0.1896], ["N", 0.8333, 0.6667, 0.1896], ["N", 0.8333, 0.1667, 0.1896], ["Ga", 0.0, 0.5, 0.2336], ["Ga", 0.1667, 0.8333, 0.2336], ["Ga", 0.0, 0.0, 0.2336], ["Ga", 0.1667, 0.3333, 0.2336], ["Ga", 0.3333, 0.6667, 0.2336], ["Ga", 0.3333, 0.1667, 0.2336], ["Ga", 0.5, 0.5, 0.2336], ["Ga", 0.6667, 0.8333, 0.2336], ["Ga", 0.5, 0.0, 0.2336], ["Ga", 0.6667, 0.3333, 0.2336], ["Ga", 0.8333, 0.6667, 0.2336], ["Ga", 0.8333, 0.1667, 0.2336], ["N", 0.1667, 0.6667, 0.248], ["N", 0.3333, 1.0, 0.248], ["N", 0.1667, 0.1667, 0.248], ["N", 0.3333, 0.5, 0.248], ["N", 0.5, 0.8333, 0.248], ["N", 0.5, 0.3333, 0.248], ["N", 0.6667, 0.6667, 0.248], ["N", 0.8333, 1.0, 0.248], ["N", 0.6667, 0.1667, 0.248], ["N", 0.8333, 0.5, 0.248], ["N", 0.0, 0.8333, 0.248], ["N", 1.0, 0.3333, 0.248], ["H", 0.3333, 1.0, 0.2709], ["H", 0.1667, 0.1667, 0.2709], ["H", 0.3333, 0.5, 0.2709], ["H", 0.5, 0.8333, 0.2709], ["H", 0.6667, 0.6667, 0.2709], ["H", 0.6667, 0.1667, 0.2709], ["H", 0.8333, 0.5, 0.2709], ["H", 0.0, 0.8333, 0.2709], ["H", 1.0, 0.3333, 0.2709], ["O", 0.8546, 0.3438, 0.7216], ["Ga", 0.6623, 0.6238, 0.6974], ["Hf", 0.8223, 0.1003, 0.8142], ["O", 0.9792, 0.9575, 0.6723], ["O", 0.7319, 0.6772, 0.7729], ["O", 0.5019, 0.6312, 0.7123], ["O", 0.7133, 0.0067, 0.7212], ["O", 0.2895, 0.4072, 0.9317], ["O", 0.5592, 0.15, 0.8478], ["O", 0.7098, 0.3232, 0.6708], ["O", 0.2167, 0.542, 0.7277], ["Hf", 0.0863, 0.9673, 0.8032], ["O", 0.7126, 0.3372, 0.9054], ["Hf", 0.8317, 0.8925, 0.7548], ["O", 0.5108, 0.4808, 0.6699], ["O", 0.8382, 0.2725, 0.8367], ["O", 0.9979, 0.1383, 0.9071], ["O", 0.9144, 0.6304, 0.7251], ["O", 0.0188, 0.5578, 0.8562], ["Hf", 0.5464, 0.3437, 0.9285], ["Ga", 0.8448, 0.9856, 0.6923], ["O", 0.6373, 0.8463, 0.7679], ["O", 0.1644, 0.1782, 0.8223], ["O", 0.0021, 0.5329, 0.6732], ["Ga", 0.6187, 0.5502, 0.8539], ["Hf", 0.2756, 0.4003, 0.81], ["O", 0.1864, 0.7644, 0.7172], ["Hf", 0.1925, 0.7091, 0.8801], ["O", 0.6206, 0.9858, 0.8111], ["Hf", 0.4311, 0.9703, 0.8216], ["O", 0.3457, 0.1853, 0.9569], ["O", 0.4203, 0.3626, 0.7942], ["O", 0.1258, 0.3481, 0.855], ["Hf", 0.3515, 0.963, 0.7002], ["O", 0.8625, 0.0314, 0.8545], ["O", 0.3956, 0.1631, 0.6736], ["Ga", 0.4792, 0.3278, 0.695], ["Hf", 0.8091, 0.024, 0.926], ["O", 0.8101, 0.1673, 0.9568], ["O", 0.8239, 0.4293, 0.7862], ["O", 0.5021, 0.6798, 0.9127], ["O", 0.3214, 0.3109, 0.7177], ["O", 0.3807, 0.8716, 0.7787], ["O", 0.6453, 0.4538, 0.7139], ["Ga", 0.2576, 0.7137, 0.7529], ["O", 0.2008, 0.0026, 0.7154], ["O", 0.7075, 0.459, 0.8361], ["O", 0.0955, 0.2928, 0.9632], ["O", 0.6762, 0.3369, 0.9602], ["Hf", 0.8956, 0.6371, 0.771], ["O", 0.1453, 0.8559, 0.9603], ["Ga", 0.1712, 0.1393, 0.7312], ["O", 0.7982, 0.17, 0.7731], ["Hf", 0.7058, 0.1701, 0.6989], ["Hf", 0.363, 0.4803, 0.8899], ["O", 0.6666, 0.8346, 0.6714], ["O", 0.2149, 0.1119, 0.7691], ["O", 0.5324, 0.1113, 0.726], ["Hf", 0.9588, 0.3826, 0.7637], ["O", 0.9934, 0.0082, 0.9573], ["O", 0.2321, 0.5641, 0.8965], ["Ga", 0.827, 0.4827, 0.6971], ["Hf", 0.5824, 0.9976, 0.76], ["Hf", 0.9833, 0.831, 0.9293], ["O", 0.6435, 0.8408, 0.9571], ["O", 0.8384, 0.1361, 0.6717], ["O", 0.0927, 0.3504, 0.7866], ["O", 0.1987, 0.4182, 0.6739], ["O", 0.2885, 0.0274, 0.8146], ["O", 0.8241, 0.6944, 0.9573], ["O", 0.4364, 0.8482, 0.7261], ["O", 0.8086, 0.8004, 0.7138], ["O", 0.5577, 0.482, 0.8966], ["O", 0.3483, 0.8429, 0.91], ["O", 0.8272, 0.6471, 0.6726], ["Ga", 0.4538, 0.7945, 0.9364], ["O", 0.8076, 0.8413, 0.9127], ["Ga", 0.6519, 0.6846, 0.9352], ["O", 0.3415, 0.7085, 0.6717], ["O", 0.061, 0.7404, 0.9039], ["Ga", 0.5813, 0.6864, 0.7924], ["Ga", 0.8263, 0.3336, 0.937], ["O", 0.6772, 0.0497, 0.9023], ["Hf", 0.1439, 0.4701, 0.9376], ["O", 0.6635, 0.7226, 0.8318], ["Ga", 0.8931, 0.6102, 0.8434], ["Ga", 0.3851, 0.1893, 0.7888], ["Hf", 0.0935, 0.1429, 0.8637], ["Ga", 0.6116, 0.1596, 0.8866], ["O", 0.9826, 0.4772, 0.9602], ["O", 0.5448, 0.1678, 0.7897], ["O", 0.1713, 0.8565, 0.6693], ["Hf", 0.0199, 0.8213, 0.7027], ["O", 0.9719, 0.3715, 0.9078], ["O", 0.3012, 0.6497, 0.959], ["O", 0.4567, 0.9549, 0.9598], ["O", 0.4599, 0.1479, 0.9092], ["O", 0.9738, 0.735, 0.8118], ["Hf", 0.3163, 0.9816, 0.9326], ["Ga", 0.9798, 0.377, 0.8651], ["Ga", 0.8315, 0.8465, 0.8526], ["O", 0.8102, 0.6794, 0.8692], ["O", 0.0748, 0.601, 0.7687], ["Ga", 0.3216, 0.474, 0.7063], ["O", 0.0303, 0.9401, 0.8496], ["O", 0.314, 0.8161, 0.8477], ["Hf", 0.1697, 0.1896, 0.9333], ["O", 0.5227, 0.0024, 0.6723], ["O", 0.5489, 0.5072, 0.957], ["O", 0.1593, 0.0102, 0.9144], ["O", 0.2663, 0.2555, 0.8904], ["O", 0.9992, 0.8523, 0.7602], ["Ga", 0.512, 0.7932, 0.6956], ["O", 0.9797, 0.0661, 0.728], ["Ga", 0.6895, 0.3, 0.8166], ["O", 0.3921, 0.5923, 0.7922], ["O", 0.4231, 0.4838, 0.8476], ["O", 0.9107, 0.9901, 0.7957], ["Ga", 0.1689, 0.607, 0.693]]}, "definitions": "The barrier for holes is the channel's valence edge less the insulator's, and that for electrons is the insulator's conduction edge less the channel's. By our own rule, the glass's valence edge passes over one filled level for every 20 anions, which in oxides usually puts it 0.2 to 0.7 eV under the highest, and with nitrogen can put it further. Its conduction edge passes over up to as many empty levels that are spread over fewer than ten atoms.", "run_times": ["r²SCAN and HSE06 on the channel's crystal (4 atoms): 11 s on 16 vCPUs (Intel Xeon).", "melt, quench and vibrations of the glass with PET-MAD, 6 runs (110 atoms): 1,076 to 1,685 s each on 4 vCPUs (Intel Xeon).", "r²SCAN relaxation of the glass in the DFT code, 6 runs (110 atoms): 216 to 539 s each on 16 vCPUs (AMD EPYC).", "levels of the glass in the DFT code, once with HSE06 and twice with dielectric-dependent PBE0, 6 runs (110 atoms): 463 to 854 s each on 16 vCPUs (AMD EPYC, Intel Xeon).", "melt and quench of the insulator on the channel with PET-MAD, 10 runs (287 atoms): 1,019 to 2,301 s each on 16 vCPUs (AMD EPYC).", "r²SCAN relaxation of the stack in the DFT code, 10 runs (377 atoms): 368 to 725 s each on 16 vCPUs (AMD EPYC, Intel Xeon)."]}